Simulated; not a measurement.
{"layers_of": "Al(CH3)", "formula": "AlCH3", "series": "Only the coverage changes.", "face": "Rh(211)", "about": "Part of a network of reactions for the thermal atomic layer deposition of Rh on itself. The slab was cut from the crystal at rev-vdW-DF2's lattice (a = 3.811 Å), and is 8.4 Å thick, with its lowest 50% of atoms held. It has (111) terraces three atoms wide, between (100) steps. In rev-vdW-DF2's tests of this slab with Cl, CO and an adatom, a finer k-mesh than the energies' moved an energy of adsorption by up to 0.02 eV (1.3%), a wider cell (where the site was the same) by 0.006 eV (0.4%), and more held layers by 0.03 eV (1.7%), where the percentages are of those energies' mean size. The clean slab has no moment in rev-vdW-DF2, but r²SCAN+rVV10 has a magnetic state that is 2 meV an atom lower, which isn't used.", "method": "Plane-wave PAW DFT in our DFT code. rev-vdW-DF2 made the structures and vibrations, from starts that learned potentials proposed, and r²SCAN+rVV10, optB88-vdW and RPBE are single points on those structures. optB88-vdW is close kin to rev-vdW-DF2, so their agreement shows little. RPBE has no dispersion, so it binds large fragments too weakly, to the slab and to each other. A star marks what is adsorbed. Energies are electronic, with no zero-point energy unless they say so. PET-MAD ran with D3 dispersion. The slab is Rh72, with its lowest 36 atoms held, in a cell of 1.07 nm² by 27.5 Å, with a dipole correction. Its k-mesh is 2×2 shifted for structures and 3×3 for energies, which are extrapolated from a Gaussian smearing of 0.2 eV. Each energy had a search for lower electronic states. rev-vdW-DF2's also tested for a magnet, and the other methods have spin only where it found one. Each layer is the lowest that was found with every copy whole and touching the slab, and with no atom of the slab over about 1.8 Å from its site. It has to repeat with the cell, so an order that doesn't fit is missed. Copies may not come within bonding distance, of about 1.25 single bonds, except by metal, Si or B atoms, or as bare P. Nothing here tests a layer against breaking up, or against a compound of the film.", "known_errors": ["Against 9 binding energies of H, O and small molecules on Ru, Rh and Ir, derived from measurements, the mean absolute error was 0.33 eV (29% of the mean size) in rev-vdW-DF2, 0.49 (43%) in r²SCAN+rVV10, 0.33 (29%) in optB88-vdW and 0.29 (25%) in RPBE. In rev-vdW-DF2, all of them were too strong. RPBE's error is mostly that of NH₃ and two alkanes, which it binds too weakly or not at all. In rev-vdW-DF2, 7 differences between them of over 0.2 eV (0.61 on average) were 25% off, and 100% had the right sign. So rev-vdW-DF2 missed our pass mark (0.2 eV and 25%, with differences under 50% off and 85% right in sign). Trends between faces are barely tested. No measured case had a halogen, a precursor or a large ligand, or was on Mo or a compound.", "Against the 7 densest layers seen in vacuum on Ru and Rh, the mean absolute error was 0.10 of a layer (17% of the mean size) in rev-vdW-DF2, 0.14 (23%) in r²SCAN+rVV10, 0.10 (17%) in optB88-vdW and 0.08 (14%) in RPBE. Ours end where one more molecule binds by under 30 kT, partly at assumed temperatures, and Cl's and Br's were 56% and 31% too dense in rev-vdW-DF2, though slow sticking may limit the measured ones. Against 2 measured falls of binding with coverage on Ru, the mean absolute error was 0.18 eV (41% of the mean size) in rev-vdW-DF2, 0.15 (34%) in r²SCAN+rVV10, 0.18 (40%) in optB88-vdW and 0.07 (16%) in RPBE. So rev-vdW-DF2 met our pass mark (20% in the layers, and 0.2 eV and 50% in the falls). No measured case was of a large ligand, or on Mo or a compound.", "For 42 random fragments and faces, a search twice as long from another seed differed by 0.010 eV a copy on average over 216 counts (4% of their mean change with coverage), and 0.24 at worst, where no atom of the slab had moved by over 0.8 Å. Where one had, it was 0.037 eV a copy on average over 69 counts (11% of their mean change with coverage), and 0.23 at worst.", "In 54 random cases with no spin in the narrower cells, VASP's r²SCAN+rVV10 gave the changes in a copy's mean energy with coverage within 0.011 eV of this program's on average (2.4% of their mean size), and 0.05 eV at worst."], "search": "At each count the learned potential PET-MAD began 80 to 96 relaxations, of ordered and random arrangements and of changes to the lowest. Another learned potential also ranked the lowest, with short anneals. DFT relaxed up to 4 of each count, and a lower one may exist.", "reaction": "Al(solid) + CH4(g) → Al(CH3)* + 0.5 H2(g)", "how_to_read": "A further copy's energy is the mean for those added since the row before. Structures have z from the clean slab's highest atom, and leave out H. Distances between copies leave out H. Only the last listed copy vibrates, with everything else still, and it needn't be a typical one.", "clean_face_in_rev-vdW-DF2": {"sides_Å": [[10.44, 0.0], [-2.09, 10.23]], "repeats_of_its_smallest_cell": 6, "work_function_eV": 5.15, "highest_atoms_Å": "Rh 5.91 0.85 -2.24; Rh 5.91 9.37 -2.24; Rh 3.82 2.55 -2.24; Rh 8.00 7.67 -2.24; Rh -0.35 5.96 -2.24; Rh 1.74 4.26 -2.24; Rh 0.00 8.52 -1.37; Rh 2.08 6.82 -1.37; Rh 0.00 0.00 -1.37; Rh 4.17 5.11 -1.37; Rh 6.26 3.41 -1.37; Rh 8.35 1.70 -1.37; Rh 2.43 9.36 -0.72; Rh 4.51 7.66 -0.72; Rh 2.43 0.84 -0.72; Rh 6.60 5.95 -0.72; Rh 8.69 4.25 -0.72; Rh 0.34 2.55 -0.72; Rh 4.83 1.66 0.00; Rh 6.92 -0.05 0.00; Rh 2.75 3.36 0.00; Rh 6.92 8.48 0.00; Rh -1.43 6.77 0.00; Rh 0.66 5.07 0.00"}, "layers": [{"copies": 1, "per_nm²": 0.9, "each_further_copy_eV": {"rev-vdW-DF2": -2.0, "r²SCAN+rVV10": -2.14, "optB88-vdW": -2.07, "RPBE": -1.48, "range": "0.66 eV, 34% of their mean size (0.14 eV without RPBE)", "signs": "agree"}, "in_rev-vdW-DF2": {"copies_by_their_bonds": {"Al to 5 Rh": 1}, "bonds_to_the_slab_Å": {"Al–Rh": "2.55 to 2.75"}, "mean_bader_charge_e": 1.25, "work_function_eV": 5.09, "largest_move_of_a_slab_atom_Å": 0.03, "the_last_copy's_wavenumbers_cm-1": "59 71 77 161 167 217 608 619 625 1138 1387 1388 2934 3020 3020", "structure_Å": "Al 9.31 0.75 0.78; C 9.70 1.23 2.66"}}, {"copies": 4, "per_nm²": 3.7, "each_further_copy_eV": {"rev-vdW-DF2": -1.97, "r²SCAN+rVV10": -2.12, "optB88-vdW": -2.03, "RPBE": -1.37, "range": "0.75 eV, 40% of their mean size (0.15 eV without RPBE)", "signs": "agree"}, "mean_of_all_copies_eV": {"rev-vdW-DF2": -1.97, "r²SCAN+rVV10": -2.12, "optB88-vdW": -2.04, "RPBE": -1.4}, "in_rev-vdW-DF2": {"copies_by_their_bonds": {"Al to 5 Rh": 4}, "bonds_to_the_slab_Å": {"Al–Rh": "2.51 to 2.78"}, "to_the_nearest_other_copy_Å": "3.05", "contacts_of_bonding_length_between_copies": {"Al–Al": 2}, "mean_bader_charge_e": 1.25, "work_function_eV": 5.03, "largest_move_of_a_slab_atom_Å": 0.07, "the_last_copy's_wavenumbers_cm-1": "74 107 118 163 184 230 601 616 628 1136 1383 1386 2930 3013 3022", "structure_Å": "Al 11.25 -0.86 0.81; C 11.50 -0.16 2.64; Al 1.09 7.44 0.80; C 1.73 7.86 2.62; Al 7.35 2.33 0.80; C 8.00 2.75 2.62; Al 4.99 4.26 0.81; C 5.24 4.95 2.64"}}, {"copies": 6, "per_nm²": 5.6, "each_further_copy_eV": {"rev-vdW-DF2": -1.29, "r²SCAN+rVV10": -1.36, "optB88-vdW": -1.41, "RPBE": -0.74, "range": "0.67 eV, 56% of their mean size (0.12 eV without RPBE)", "signs": "agree"}, "mean_of_all_copies_eV": {"rev-vdW-DF2": -1.74, "r²SCAN+rVV10": -1.87, "optB88-vdW": -1.83, "RPBE": -1.18}, "in_rev-vdW-DF2": {"copies_by_their_bonds": {"Al to 5 Rh": 4, "Al to 3 Rh": 2}, "bonds_to_the_slab_Å": {"Al–Rh": "2.43 to 2.79"}, "to_the_nearest_other_copy_Å": "3.07 to 3.11", "contacts_of_bonding_length_between_copies": {"Al–Al": 3}, "mean_bader_charge_e": 1.23, "work_function_eV": 4.85, "largest_move_of_a_slab_atom_Å": 0.21, "the_last_copy_is_bonded": "Al to 3 Rh", "the_last_copy's_wavenumbers_cm-1": "90 123 139 157 174 264 608 624 645 1156 1387 1390 2931 3008 3027", "structure_Å": "Al -1.28 9.39 0.82; C -0.93 10.19 2.60; Al 5.01 4.32 0.81; C 4.70 4.45 2.78; Al 7.40 2.36 0.81; C 7.59 2.10 2.78; Al 1.10 7.44 0.82; C 1.81 7.93 2.61; Al 7.09 6.87 1.73; C 6.73 7.03 3.66; Al -0.94 4.91 1.73; C -0.71 4.60 3.66"}}, {"copies": 8, "per_nm²": 7.5, "each_further_copy_eV": {"rev-vdW-DF2": -1.18, "r²SCAN+rVV10": -1.33, "optB88-vdW": -1.24, "RPBE": -0.3, "range": "1.03 eV, 102% of their mean size (0.15 eV without RPBE)", "signs": "agree"}, "mean_of_all_copies_eV": {"rev-vdW-DF2": -1.6, "r²SCAN+rVV10": -1.74, "optB88-vdW": -1.68, "RPBE": -0.96}, "in_rev-vdW-DF2": {"copies_by_their_bonds": {"Al to 5 Rh": 5, "Al to 3 Rh": 3}, "bonds_to_the_slab_Å": {"Al–Rh": "2.40 to 2.84"}, "to_the_nearest_other_copy_Å": "2.83 to 3.01", "contacts_of_bonding_length_between_copies": {"Al–Al": 6}, "mean_bader_charge_e": 1.22, "work_function_eV": 4.79, "largest_move_of_a_slab_atom_Å": 0.27, "the_last_copy_is_bonded": "Al to 3 Rh", "the_last_copy's_wavenumbers_cm-1": "131 144 171 178 214 268 612 637 644 1156 1390 1395 2936 3011 3034", "structure_Å": "Al 5.41 8.25 1.74; C 5.82 7.97 3.65; Al 5.01 4.23 0.85; C 5.12 4.52 2.83; Al -0.80 9.08 0.86; C -0.62 8.52 2.77; Al 7.21 2.44 0.81; C 8.03 3.53 2.29; Al 2.80 6.15 0.85; C 2.40 6.49 2.77; Al -1.03 0.66 0.83; C -0.63 1.03 2.76; Al 5.17 -0.07 1.75; C 4.97 -0.33 3.70; Al 2.83 1.82 1.75; C 2.50 2.05 3.68"}}, {"copies": 9, "per_nm²": 8.4, "each_further_copy_eV": {"rev-vdW-DF2": -1.08, "r²SCAN+rVV10": -1.1, "optB88-vdW": -1.25, "RPBE": -0.29, "range": "0.96 eV, 103% of their mean size (0.17 eV without RPBE)", "signs": "agree"}, "mean_of_all_copies_eV": {"rev-vdW-DF2": -1.55, "r²SCAN+rVV10": -1.66, "optB88-vdW": -1.64, "RPBE": -0.88}, "in_rev-vdW-DF2": {"copies_by_their_bonds": {"Al to 5 Rh": 5, "Al to 3 Rh": 4}, "bonds_to_the_slab_Å": {"Al–Rh": "2.39 to 2.87"}, "to_the_nearest_other_copy_Å": "2.83 to 3.50", "contacts_of_bonding_length_between_copies": {"Al–Al": 6}, "mean_bader_charge_e": 1.22, "work_function_eV": 4.76, "largest_move_of_a_slab_atom_Å": 0.35, "the_last_copy_is_bonded": "Al to 5 Rh", "the_last_copy's_wavenumbers_cm-1": "169 196 213 219 260 300 547 623 638 1143 1393 1400 2954 3030 3056", "structure_Å": "Al 9.41 0.67 0.79; C 9.99 1.23 2.61; Al 5.04 4.24 0.79; C 5.44 4.93 2.62; Al 9.34 5.04 1.75; C 9.36 5.08 3.72; Al 3.01 10.07 1.70; C 2.73 9.76 3.63; Al 5.44 8.34 1.77; C 5.86 8.14 3.69; Al 2.91 1.88 1.77; C 2.67 2.21 3.70; Al 2.76 6.12 0.88; C 2.49 6.35 2.84; Al -0.83 9.05 0.88; C -0.65 8.83 2.85; Al 7.18 2.40 0.96; C 7.12 2.35 2.98"}}, {"copies": 10, "per_nm²": 9.4, "each_further_copy_eV": {"rev-vdW-DF2": -0.58, "r²SCAN+rVV10": -0.78, "optB88-vdW": -0.64, "RPBE": 0.32, "range": "1.10 eV, 190% of their mean size (0.20 eV without RPBE)", "signs": "differ, but only by RPBE's"}, "mean_of_all_copies_eV": {"rev-vdW-DF2": -1.45, "r²SCAN+rVV10": -1.58, "optB88-vdW": -1.54, "RPBE": -0.76}, "in_rev-vdW-DF2": {"copies_by_their_bonds": {"Al to 5 Rh": 5, "Al to 3 Rh": 4, "Al to 2 Rh": 1}, "bonds_to_the_slab_Å": {"Al–Rh": "2.41 to 2.80"}, "to_the_nearest_other_copy_Å": "2.83 to 2.95", "contacts_of_bonding_length_between_copies": {"Al–Al": 9}, "mean_bader_charge_e": 1.22, "work_function_eV": 4.66, "largest_move_of_a_slab_atom_Å": 0.31, "the_last_copy_is_bonded": "Al to 5 Rh", "the_last_copy's_wavenumbers_cm-1": "193 220 231 255 271 277 578 596 597 1163 1376 1389 2970 3042 3062", "structure_Å": "Al 2.97 1.59 1.72; C 2.74 1.51 3.69; Al 0.81 3.58 1.77; C 0.57 3.93 3.70; Al 5.77 0.68 2.16; C 5.82 0.73 4.14; Al 7.52 6.62 1.77; C 7.91 6.46 3.70; Al 5.14 8.34 1.72; C 5.11 8.10 3.69; Al 5.01 4.23 0.92; C 4.90 4.43 2.91; Al 2.79 6.16 0.82; C 2.43 6.72 2.69; Al -1.04 0.64 0.92; C -0.82 0.57 2.91; Al -0.78 9.08 0.82; C -0.17 8.84 2.70; Al 7.32 2.57 0.72; C 7.80 3.17 2.57"}}, {"copies": 11, "per_nm²": 10.3, "each_further_copy_eV": {"rev-vdW-DF2": 0.13, "r²SCAN+rVV10": -0.18, "optB88-vdW": 0.12, "RPBE": 1.08, "range": "1.26 eV, 334% of their mean size (0.31 eV without RPBE)", "signs": "differ"}, "mean_of_all_copies_eV": {"rev-vdW-DF2": -1.31, "r²SCAN+rVV10": -1.45, "optB88-vdW": -1.38, "RPBE": -0.6}, "in_rev-vdW-DF2": {"copies_by_their_bonds": {"Al to 5 Rh": 5, "Al to 2 Rh": 3, "Al to 3 Rh": 3}, "bonds_to_the_slab_Å": {"Al–Rh": "2.41 to 2.76"}, "to_the_nearest_other_copy_Å": "2.24 to 3.05", "contacts_of_bonding_length_between_copies": {"Al–Al": 12, "Al–C": 2}, "mean_bader_charge_e": 1.23, "work_function_eV": 4.39, "largest_move_of_a_slab_atom_Å": 0.22, "the_last_copy_is_bonded": "Al to 5 Rh", "the_last_copy's_wavenumbers_cm-1": "213 224 265 289 325 400 457 501 624 1192 1386 1394 2971 3023 3064", "structure_Å": "Al 1.99 4.57 2.03; C 2.24 4.89 3.98; Al 5.15 8.44 1.76; C 4.94 8.18 3.72; Al 5.89 0.92 2.26; C 5.58 0.59 4.21; Al -1.02 4.98 1.74; C -0.96 4.71 3.72; Al 3.00 1.71 1.74; C 2.71 1.72 3.72; Al 4.94 4.29 0.72; C 5.24 5.15 2.48; Al 8.07 7.66 2.26; C 7.83 7.31 4.21; Al 9.27 0.70 0.75; C 9.85 1.41 2.50; Al 7.23 2.59 0.76; C 7.06 2.73 2.87; Al 1.13 7.40 0.72; C 1.93 7.86 2.46; Al -1.00 9.31 0.76; C -0.80 9.17 2.86"}}, {"copies": 12, "per_nm²": 11.2, "each_further_copy_eV": {"rev-vdW-DF2": 0.77, "r²SCAN+rVV10": 0.52, "optB88-vdW": 0.92, "RPBE": 1.93, "range": "1.41 eV, 136% of their mean size (0.40 eV without RPBE)", "signs": "agree"}, "mean_of_all_copies_eV": {"rev-vdW-DF2": -1.13, "r²SCAN+rVV10": -1.28, "optB88-vdW": -1.19, "RPBE": -0.39}, "in_rev-vdW-DF2": {"copies_by_their_bonds": {"Al to 5 Rh": 6, "Al to 3 Rh": 3, "Al to 2 Rh": 3}, "bonds_to_the_slab_Å": {"Al–Rh": "2.42 to 2.78"}, "to_the_nearest_other_copy_Å": "2.13 to 2.99", "contacts_of_bonding_length_between_copies": {"Al–Al": 15, "Al–C": 3}, "mean_bader_charge_e": 1.24, "work_function_eV": 4.38, "largest_move_of_a_slab_atom_Å": 0.21, "the_last_copy_is_bonded": "Al to 5 Rh", "the_last_copy's_wavenumbers_cm-1": "232 285 292 300 382 451 472 504 603 1195 1389 1391 2984 3038 3066", "structure_Å": "Al 3.06 1.62 1.75; C 2.84 1.34 3.71; Al 1.76 4.28 2.29; C 1.49 3.94 4.25; Al 5.93 0.87 2.29; C 5.67 0.55 4.25; Al 8.02 7.69 2.29; C 7.74 7.36 4.25; Al 5.15 8.44 1.75; C 4.92 8.17 3.71; Al 5.09 4.11 0.72; C 5.82 5.00 2.35; Al 0.92 7.52 0.72; C 1.65 8.42 2.34; Al 3.09 5.92 0.74; C 3.05 5.87 2.89; Al -1.17 0.70 0.72; C -0.44 1.59 2.35; Al 9.33 5.03 1.75; C 9.11 4.76 3.71; Al -1.08 9.33 0.74; C -1.12 9.27 2.89; Al 7.27 2.51 0.74; C 7.23 2.46 2.88"}}, {"copies": 13, "per_nm²": 12.2, "each_further_copy_eV": {"rev-vdW-DF2": 1.9, "r²SCAN+rVV10": 1.88, "optB88-vdW": 1.85, "RPBE": 2.69, "range": "0.84 eV, 40% of their mean size (0.05 eV without RPBE)", "signs": "agree"}, "mean_of_all_copies_eV": {"rev-vdW-DF2": -0.9, "r²SCAN+rVV10": -1.04, "optB88-vdW": -0.96, "RPBE": -0.15}, "in_rev-vdW-DF2": {"copies_by_their_bonds": {"Al to 5 Rh": 6, "Al to 2 Rh": 4, "Al to 3 Rh": 3}, "bonds_to_the_slab_Å": {"Al–Rh": "2.40 to 2.81"}, "to_the_nearest_other_copy_Å": "2.06 to 2.95", "contacts_of_bonding_length_between_copies": {"Al–Al": 18, "Al–C": 4}, "mean_bader_charge_e": 1.21, "work_function_eV": 4.31, "largest_move_of_a_slab_atom_Å": 0.43, "the_last_copy_is_bonded": "Al to 2 Rh", "the_last_copy's_wavenumbers_cm-1": "218 220 279 317 321 464 569 679 697 1181 1422 1427 2958 3022 3061", "structure_Å": "Al 3.05 1.55 1.75; C 2.81 1.29 3.71; Al 5.08 8.41 1.75; C 4.88 8.13 3.71; Al 1.07 7.71 0.46; C 1.65 8.41 2.34; Al 0.30 6.75 2.62; C 0.56 7.07 4.62; Al 9.24 0.68 0.70; C 9.96 1.68 2.27; Al 5.08 4.08 0.70; C 5.91 4.99 2.27; Al -1.12 9.32 0.78; C -1.39 9.39 3.00; Al 3.09 5.88 0.79; C 3.22 5.63 3.00; Al 9.13 4.79 1.74; C 8.91 4.52 3.74; Al 1.83 4.17 2.38; C 1.41 3.82 4.30; Al 7.90 7.74 2.38; C 7.64 7.26 4.30; Al 7.23 2.47 0.71; C 7.14 2.35 2.89; Al 5.89 0.82 2.28; C 5.60 0.47 4.25"}}], "denser_layers": "With 14 copies DFT's relaxations left no such layer: a copy broke up (7 starts). Beyond 12 in the cell further copies bind over 3.5 eV more weakly than a lone one in rev-vdW-DF2, so those rows are forced packings. A real layer may saturate well before that.", "lower_structures": ["In rev-vdW-DF2, with 13 in the cell, a start in which a copy broke up ended 0.54 eV a cell lower, so that layer is at best metastable."], "whether_the_methods_agree_on_further_copies": {"margin_eV": 0.05, "on_each_member's_sign": {"agree": 7, "disagree": 2}, "on_each_pair's_order": {"agree": 33, "disagree": 0, "too_close_to_tell": 3}}, "run_times": ["a search for a fragment's layers with the learned potential PET-MAD (142 atoms): 4,986 s on 16 vCPUs (AMD EPYC).", "anneals by molecular dynamics, and relaxations with a learned potential, and not DFT, 10 runs (77 to 142 atoms): 51 to 119 s each on one shared H100.", "relaxations with a learned potential, and not DFT, 10 runs (77 to 142 atoms): 1 to 3 s each on one shared H100.", "rev-vdW-DF2 relaxation of a slab in our DFT code, 42 runs (72 to 142 atoms): 34 to 679 s each on 16 vCPUs (AMD EPYC, Intel Xeon).", "rev-vdW-DF2 single point on a slab in our DFT code, with a search for lower electronic states, 11 runs (72 to 137 atoms): 21 to 1,114 s each on 16 vCPUs (AMD EPYC, Intel Xeon).", "r²SCAN+rVV10 single point on a slab in our DFT code, with a search for lower electronic states, 10 runs (72 to 137 atoms): 139 to 556 s each on 16 vCPUs (AMD EPYC, Intel Xeon).", "optB88-vdW single point on a slab in our DFT code, with a search for lower electronic states, 10 runs (72 to 137 atoms): 38 to 334 s each on 16 vCPUs (AMD EPYC, Intel Xeon).", "RPBE single point on a slab in our DFT code, with a search for lower electronic states, 10 runs (72 to 137 atoms): 29 to 149 s each on 16 vCPUs (AMD EPYC, Intel Xeon).", "rev-vdW-DF2 force constants of an adsorbate by finite differences in our DFT code, 9 runs (77 to 137 atoms): 677 to 1,803 s each on 16 vCPUs (AMD EPYC, Intel Xeon)."]}